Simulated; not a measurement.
{"formula": "SnSO4", "space_group": "Pnma", "property": "electronic permittivity and Born charges", "method": {"name": "HSE06 perturbation theory, with the ions held, on the structure from r²SCAN+rVV10", "program": "dft", "known_error": "In our tests of HSE06 on 19 crystals without moments, the electronic permittivity was typically 2% from the measured one, and at worst 35% too low."}, "notes": ["Those differ slightly, which adds to the error of any difference between the runs, and can by itself fail a check.", "The indices and the reflectance, at normal incidence, hold well below the gap and above the vibrations, and the polarisability is by Clausius and Mossotti's relation. A single permittivity is a mean over directions, and the single index and the reflectance follow from the mean electronic permittivity. The principal indices are listed lowest first, and the birefringence is their spread.", "Tensors have x along a and y in the plane of a and b, and a Born tensor is that of the atom at its site's listed position, with a row for each direction of the field. An element's sites are numbered in the structure's order.", "The structure's stability wasn't tested in HSE06.", "The values leave out spin–orbit coupling.", "The remaining notes are on the crystal's structure and ground state.", "The gap in r²SCAN+rVV10 is typically 20 to 30% too narrow, by our tests."], "caution": "Some of these results are doubtful; see the notes after them.", "structure": {"cell": {"a": 8.75, "b": 5.339, "c": 7.093}, "sites": [["Sn", "4c", 0.2153, 0.25, 0.2167], ["S", "4c", 0.0775, 0.25, 0.6767], ["O", "4c", 0.2014, 0.25, 0.5317], ["O", "4c", 0.4244, 0.25, 0.9036], ["O", "8d", 0.1002, 0.0229, 0.7963]], "relaxed_in": "r²SCAN+rVV10", "starting_structure": "a calculated one from the Materials Project"}, "values": {"electronic_permittivity": 3.29, "refractive_index": 1.81, "principal_refractive_indices": [1.786, 1.804, 1.851], "birefringence": 0.065, "reflectance_below_the_gap": 0.084, "electronic_polarisability_Å3_per_formula_unit": 8.56, "electronic_permittivity_tensor": [[3.25, 0, 0], [0, 3.43, 0], [0, 0, 3.19]], "born_charges_e": [{"site": "Sn", "mean": 3.24, "tensor": [[3.25, 0, -0.31], [0, 3.26, 0], [-0.4, 0, 3.21]]}, {"site": "S", "mean": 4.05, "tensor": [[3.82, 0, 0.61], [0, 4.72, 0], [-0.44, 0, 3.62]]}, {"site": "O1", "mean": -1.86, "tensor": [[-1.45, 0, 0.87], [0, -1.26, 0], [0.82, 0, -2.88]]}, {"site": "O2", "mean": -1.61, "tensor": [[-2.28, 0, 0.66], [0, -1.31, 0], [0.44, 0, -1.24]]}, {"site": "O3", "mean": -1.91, "tensor": [[-1.67, 0.59, -0.11], [0.75, -2.71, 0.46], [-0.05, 0.6, -1.36]]}]}, "ground_state": {"method": "r²SCAN+rVV10", "program": "dft", "energy_above_hull_meV_per_atom": 54, "magnetic_order": "none"}, "notes_on_the_results": {"notes": ["The field's k-mesh was a little too coarse. So HSE06's response is corrected by two thirds of the change that r²SCAN shows from that mesh to a converged one, since HSE06's electronic permittivity changed by about that share in our tests. Uncorrected, the mean electronic permittivity is 3.27.", "Light that passes straight through the layers has indices of 1.786 and 1.851, which differ by 0.065.", "The remaining notes are on the crystal's structure and ground state.", "The crystal's relaxation began in space group P2_1/c with 24 atoms in the primitive cell, and ended within 0.03 Å of the higher symmetry of space group Pnma."]}, "run_times": {"this_property": ["HSE06 single point (24 atoms, 8 k-points): 21 s on 16 vCPUs (AMD EPYC).", "HSE06 DFPT permittivity and Born charges with their ground state (24 atoms, 8 k-points): 9.5 min on 16 vCPUs (AMD EPYC).", "r²SCAN DFPT permittivity and Born charges with their ground state (24 atoms, 8 k-points): 53 s on 16 vCPUs (AMD EPYC).", "r²SCAN DFPT permittivity and Born charges with their ground state (24 atoms, 36 k-points, further k-points of its own for the field's response): 22 s on 16 vCPUs (AMD EPYC).", "Together these used 3.0 vCPU-hours."]}}